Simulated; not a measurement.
{"series": "Ions by the loss of H from GeH₃₋ₙ(OMe)ₙ, in the gas", "what_changes": "the number of H ligands that OMe replaces, n", "about": "These values are gathered from the members' own records, and the series may have further members that aren't given here. A pair of members is compared in the methods that have both. The methods disagree on it if two put it in opposite orders, each by more than any stated margin, and it's otherwise too close to tell if one is within that margin. Signs are counted likewise. A percentage is null where the mean size is within the margin. Agreement between methods doesn't show that they're right.", "quantities": [{"quantity": "the threshold at 0 K of dissociative attachment, with the electron on what is lost, in eV", "methods_and_checks": ["A threshold is the least energy that an electron has to bring for the parts at rest, with no barrier or resonance calculated, and a negative one means that the step gives out energy. Single points in PySCF, in a triple-zeta basis with diffuse functions (quadruple zeta for CCSD(T)), on ωB97X-D3(BJ) structures, with a shared spin–orbit shift and, unless the value is vertical, zero-point energy. A member may never have been made. Each ion has the lowest form that any start reached. Other isomers weren't searched for, and may lie lower. Thresholds of attachment aren't checked against measurements."], "members": [{"member": "e⁻ + GeH3 → GeH2 + H⁻", "ωB97M-V": 1.6, "PBE0-D3(BJ)": 1.87, "r²SCAN-D4": 1.93, "B2GP-PLYP-D3(BJ)": 1.9, "CCSD(T)": 1.72}, {"member": "e⁻ + GeH2(OMe) → GeH(OMe) + H⁻", "ωB97M-V": 0.93, "PBE0-D3(BJ)": 1.19, "r²SCAN-D4": 1.21, "B2GP-PLYP-D3(BJ)": 1.2, "CCSD(T)": 1.03}, {"member": "e⁻ + GeH(OMe)2 → Ge(OMe)2 + H⁻", "ωB97M-V": 0.26, "PBE0-D3(BJ)": 0.52, "r²SCAN-D4": 0.53, "B2GP-PLYP-D3(BJ)": 0.51, "CCSD(T)": 0.34}], "agreement": {"margin": 0.05, "all methods": {"on_each_member's_sign": {"agree": 3, "disagree": 0}, "on_each_pair's_order": {"agree": 3, "disagree": 0}}, "PBE0-D3(BJ) against ωB97M-V": {"on_each_member's_sign": {"agree": 3, "disagree": 0}, "on_each_pair's_order": {"agree": 3, "disagree": 0}, "mean_difference": 0.263, "mean_absolute_difference_as_percent_of_the_mean_size": 28.3, "mean_absolute_difference_in_changes_between_members_as_percent_of_their_mean_size": 0.7}, "r²SCAN-D4 against ωB97M-V": {"on_each_member's_sign": {"agree": 3, "disagree": 0}, "on_each_pair's_order": {"agree": 3, "disagree": 0}, "mean_difference": 0.293, "mean_absolute_difference_as_percent_of_the_mean_size": 31.5, "mean_absolute_difference_in_changes_between_members_as_percent_of_their_mean_size": 4.5}, "B2GP-PLYP-D3(BJ) against ωB97M-V": {"on_each_member's_sign": {"agree": 3, "disagree": 0}, "on_each_pair's_order": {"agree": 3, "disagree": 0}, "mean_difference": 0.273, "mean_absolute_difference_as_percent_of_the_mean_size": 29.4, "mean_absolute_difference_in_changes_between_members_as_percent_of_their_mean_size": 3.7}, "CCSD(T) against ωB97M-V": {"on_each_member's_sign": {"agree": 3, "disagree": 0}, "on_each_pair's_order": {"agree": 3, "disagree": 0}, "mean_difference": 0.1, "mean_absolute_difference_as_percent_of_the_mean_size": 10.8, "mean_absolute_difference_in_changes_between_members_as_percent_of_their_mean_size": 3.0}}}, {"quantity": "the threshold at 0 K of dissociative ionisation, in eV", "methods_and_checks": ["A threshold is the least energy that an electron has to bring for the parts at rest, with no barrier or resonance calculated, and a negative one means that the step gives out energy. Single points in PySCF, in a triple-zeta basis with diffuse functions (quadruple zeta for CCSD(T)), on ωB97X-D3(BJ) structures, with a shared spin–orbit shift and, unless the value is vertical, zero-point energy. A member may never have been made. Each ion has the lowest form that any start reached. Other isomers weren't searched for, and may lie lower. The check that follows covers only the members that are marked as within it. On 16 measured thresholds of dissociative ionisation (of halomethanes, three hydrides and three carbonyls), ωB97M-V is off by a mean of 0.25 eV (2.1%), which passes the limit of 3% that was set beforehand, as do its trends."], "members": [{"member": "e⁻ + GeH3 → GeH2⁺ (as loosely held pieces) + H + 2 e⁻", "note": "GeH2⁺ has 2 stretched or broken Ge–H bonds (2.19 Å) and 1 new H–H contact at a bonding distance (0.77 Å). Without the long bonds, its pieces are Ge (Hirshfeld charge +0.82) and H2 (Hirshfeld charge +0.18). So this value isn't comparable with an intact ion's.", "ωB97M-V": 11.1, "PBE0-D3(BJ)": 11.25, "r²SCAN-D4": 11.51, "B2GP-PLYP-D3(BJ)": 11.15, "CCSD(T)": 11.33}, {"member": "e⁻ + GeH2(OMe) → GeH(OMe)⁺ + H + 2 e⁻", "ωB97M-V": 10.47, "PBE0-D3(BJ)": 10.44, "r²SCAN-D4": 10.49, "B2GP-PLYP-D3(BJ)": 10.39, "CCSD(T)": 10.57}, {"member": "e⁻ + GeH(OMe)2 → Ge(OMe)2⁺ (rearranged) + H + 2 e⁻", "note": "Ge(OMe)2⁺ has 1 stretched or broken C–H bond (2.29 Å) and 1 new O–H contact at a bonding distance (0.98 Å). So this value isn't comparable with an intact ion's.", "ωB97M-V": 9.89, "PBE0-D3(BJ)": 9.91, "r²SCAN-D4": 10.03, "B2GP-PLYP-D3(BJ)": 9.92, "CCSD(T)": 10.08}], "agreement": {"margin": 0.05, "all methods": {"on_each_member's_sign": {"agree": 3, "disagree": 0}, "on_each_pair's_order": {"agree": 3, "disagree": 0}}, "PBE0-D3(BJ) against ωB97M-V": {"on_each_member's_sign": {"agree": 3, "disagree": 0}, "on_each_pair's_order": {"agree": 3, "disagree": 0}, "mean_difference": 0.0467, "mean_absolute_difference_as_percent_of_the_mean_size": 0.6, "mean_absolute_difference_in_changes_between_members_as_percent_of_their_mean_size": 14.9}, "r²SCAN-D4 against ωB97M-V": {"on_each_member's_sign": {"agree": 3, "disagree": 0}, "on_each_pair's_order": {"agree": 3, "disagree": 0}, "mean_difference": 0.19, "mean_absolute_difference_as_percent_of_the_mean_size": 1.8, "mean_absolute_difference_in_changes_between_members_as_percent_of_their_mean_size": 32.2}, "B2GP-PLYP-D3(BJ) against ωB97M-V": {"on_each_member's_sign": {"agree": 3, "disagree": 0}, "on_each_pair's_order": {"agree": 3, "disagree": 0}, "mean_difference": 0.0, "mean_absolute_difference_as_percent_of_the_mean_size": 0.5, "mean_absolute_difference_in_changes_between_members_as_percent_of_their_mean_size": 10.7}, "CCSD(T) against ωB97M-V": {"on_each_member's_sign": {"agree": 3, "disagree": 0}, "on_each_pair's_order": {"agree": 3, "disagree": 0}, "mean_difference": 0.173, "mean_absolute_difference_as_percent_of_the_mean_size": 1.7, "mean_absolute_difference_in_changes_between_members_as_percent_of_their_mean_size": 10.7}}}, {"quantity": "the threshold at 0 K of dissociative attachment, with the electron on what remains, in eV", "methods_and_checks": ["A threshold is the least energy that an electron has to bring for the parts at rest, with no barrier or resonance calculated, and a negative one means that the step gives out energy. Single points in PySCF, in a triple-zeta basis with diffuse functions (quadruple zeta for CCSD(T)), on ωB97X-D3(BJ) structures, with a shared spin–orbit shift and, unless the value is vertical, zero-point energy. A member may never have been made. Each ion has the lowest form that any start reached. Other isomers weren't searched for, and may lie lower. Thresholds of attachment aren't checked against measurements."], "members": [{"member": "e⁻ + GeH3 → GeH2⁻ + H", "ωB97M-V": 1.35, "PBE0-D3(BJ)": 1.29, "r²SCAN-D4": 1.31, "B2GP-PLYP-D3(BJ)": 1.38, "CCSD(T)": 1.38}, {"member": "e⁻ + GeH2(OMe) → GeH(OMe)⁻ + H", "ωB97M-V": 1.12, "PBE0-D3(BJ)": 1.08, "r²SCAN-D4": 1.12, "B2GP-PLYP-D3(BJ)": 1.15, "CCSD(T)": 1.15}, {"member": "e⁻ + GeH(OMe)2 → Ge(OMe)2⁻ + H", "ωB97M-V": 0.82, "PBE0-D3(BJ)": 0.8, "r²SCAN-D4": 0.86, "B2GP-PLYP-D3(BJ)": 0.85, "CCSD(T)": 0.86}], "agreement": {"margin": 0.05, "all methods": {"on_each_member's_sign": {"agree": 3, "disagree": 0}, "on_each_pair's_order": {"agree": 3, "disagree": 0}}, "PBE0-D3(BJ) against ωB97M-V": {"on_each_member's_sign": {"agree": 3, "disagree": 0}, "on_each_pair's_order": {"agree": 3, "disagree": 0}, "mean_difference": -0.04, "mean_absolute_difference_as_percent_of_the_mean_size": 3.6, "mean_absolute_difference_in_changes_between_members_as_percent_of_their_mean_size": 7.5}, "r²SCAN-D4 against ωB97M-V": {"on_each_member's_sign": {"agree": 3, "disagree": 0}, "on_each_pair's_order": {"agree": 3, "disagree": 0}, "mean_difference": 0.0, "mean_absolute_difference_as_percent_of_the_mean_size": 2.4, "mean_absolute_difference_in_changes_between_members_as_percent_of_their_mean_size": 15.1}, "B2GP-PLYP-D3(BJ) against ωB97M-V": {"on_each_member's_sign": {"agree": 3, "disagree": 0}, "on_each_pair's_order": {"agree": 3, "disagree": 0}, "mean_difference": 0.03, "mean_absolute_difference_as_percent_of_the_mean_size": 2.7, "mean_absolute_difference_in_changes_between_members_as_percent_of_their_mean_size": 0.0}, "CCSD(T) against ωB97M-V": {"on_each_member's_sign": {"agree": 3, "disagree": 0}, "on_each_pair's_order": {"agree": 3, "disagree": 0}, "mean_difference": 0.0333, "mean_absolute_difference_as_percent_of_the_mean_size": 3.0, "mean_absolute_difference_in_changes_between_members_as_percent_of_their_mean_size": 1.9}}}]}